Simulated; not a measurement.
{"formula": "SrSe", "space_group": "Fm-3m", "property": "point defect", "of": {"defect": "N on Se's site"}, "method": {"name": "r²SCAN+rVV10 supercell at one k-point, searched from several starting structures in PBEsol, corrected for its size, and set against HSE06's band edges", "program": "VASP 6.6.1, with our DFT code for the band edges and the permittivity, our DFT code for the search for higher spins, and pydefect 0.10.1 for the correction", "known_error": "Twenty-four acceptors' levels were 0.26 eV from measured ones on average, and mostly too deep; formation energies were 0.5 eV off for Schottky and Frenkel pairs, nearly all in halides, and a like calculation of neutral oxygen vacancies was 0.8 eV off."}, "notes": ["Charges from +3 to −1 were calculated, in a supercell of 54 atoms whose images lie 13.2 Å apart. There, at one mean-value k-point, away from Γ, VASP relaxed 19 defect structures with PBEsol, and then, with r²SCAN+rVV10, the best at each charge that the defect held. A relaxation stops, often at its first step in the second functional, once it is predicted to gain under 4 meV more in the first or 8 meV in the second, and that gain is counted. One that runs out of steps may have up to 50 meV left. The size correction (after Kumagai and Oba) uses a static permittivity of 10.2.", "N₂ is taken as no richer than at 1000 K and 1 bar, and all else is at 0 K.", "The remaining notes are on the crystal's structure and ground state.", "The gap in r²SCAN+rVV10 is typically 20 to 30% too narrow, by our tests."], "structure": {"cell": {"a": 6.243}, "sites": [["Sr", "4a", 0, 0, 0], ["Se", "4b", 0.5, 0.5, 0.5]], "relaxed_in": "r²SCAN+rVV10", "starting_structure": "a measured one from the Crystallography Open Database"}, "values": {"host_band_gap_eV": 3.06, "stable_charges": [2, 1, 0, -1], "transition_levels": [{"charges": "+2/+1", "above_valence_band_eV": 0.33, "below_conduction_band_eV": 2.74}, {"charges": "+1/0", "above_valence_band_eV": 0.48, "below_conduction_band_eV": 2.58}, {"charges": "0/-1", "above_valence_band_eV": 1.42, "below_conduction_band_eV": 1.64}], "formation_energy_with_fermi_level_at_valence_band_top_eV": {"+3": 1.14, "+2": 0.93, "+1": 1.26, "0": 1.74, "-1": 3.16}, "formation_energy_with_fermi_level_in_mid_gap_eV": 1.63, "growth_for_these_energies": {"favours_the_defect": "most", "chemical_potentials_from_elements_at_0_K_eV": {"N": -1.03, "Se": -4.21}, "in_equilibrium_with": ["N₂ gas at 1000 K and 1 bar", "solid Sr₂N from the Materials Project"]}, "unpaired_electrons": {"+2": 1, "+1": 2, "0": 1, "-1": 0}, "capture_of_a_carrier": {"charge_before": 0, "captures": "electron", "zero_phonon_line_eV": 1.64, "relaxation_energy_eV": 0.66, "mean_phonon_energy_meV": 17, "huang_rhys_factor": 38.7, "classical_barrier_to_nonradiative_capture_eV": 0.37, "emission_peak_if_radiative_eV": 0.98, "emission_width_at_300_K_eV": 0.44}}, "ground_state": {"method": "r²SCAN+rVV10", "program": "our DFT code", "energy_above_hull_meV_per_atom": 0, "magnetic_order": "none"}, "notes_on_the_results": {"notes": ["Aligned by the mean electrostatic potential, HSE06's valence-band top lies 0.32 eV below r²SCAN+rVV10's, and its conduction-band bottom 0.18 eV above r²SCAN+rVV10's, whose gap is 2.57 eV with the supercell's settings. Unless it is said below, a deep level stays put while those edges move, so its depth changes by that edge's shift.", "At a charge of −1, it has 6 Sr at 2.76 to 2.80 Å, where Se had 6 Sr at 3.12 Å. At a charge of 0, with one unpaired electron and 93% of the atoms' spin on one N, it has 6 Sr at 2.92 to 2.96 Å, where Se had 6 Sr at 3.12 Å. At a charge of +1, with two unpaired electrons and 91% of the atoms' spin on one N, it has 6 Sr at 3.10 to 3.20 Å, where Se had 6 Sr at 3.12 Å. At a charge of +2, with one unpaired electron and 79% of the atoms' spin on one N, it has 1 Se at 1.86 Å and 2 Sr at 2.47 Å, where Se had 6 Sr at 3.12 Å (of which 4 Sr are now 3.86 to 5.33 Å away), and lies 2.4 Å off the site.", "Where a closed shell's last filled and first empty orbitals lay close in energy and were at least partly localised, our DFT code relaxed it in r²SCAN+rVV10 both without spin and as a triplet. For the charge of +3, where they lay 0.13 eV apart, the triplet was then relaxed in VASP too, and there it lies 0.47 eV lower than the closed shell, and so takes its place. No state with opposed spins and no net moment was sought.", "At a charge of 0 the defect can capture an electron from the conduction-band bottom, which frees 1.64 eV. The atoms then move, by 4.0 amu^½ Å in mass-weighted distance, and give 0.66 eV to phonons, so the emission peaks at 0.98 eV. Of that relaxation, 0.19 eV is the correction for the cell's size, mostly for the ions' polarisation beyond it. The motion and its forces are only those within the cell. By the forces that set off that motion, the phonons' mean energy is 17 meV, and so the Huang–Rhys factor is 39. That makes the band 0.25 eV wide at half its height in the cold, and 0.44 eV at 300 K. The two states' parabolas cross 0.37 eV up, which is the classical barrier to capture without light. Any error in HSE06's gap passes into these energies. Stiff modes rule the phonons' mean energy, so the Huang–Rhys factor is a lower bound. In our tests in GaN, this method's emission peaks were 0.15 to 0.9 eV too low.", "The charge +1 is stable by only 0.08 eV, which is within this method's error, so it may not be stable at all. Each charge's spin was chosen at a k-point that splits degenerate levels, and in PBEsol unless another came close there or a triplet was run as above, so a higher one may be the true one. At a charge of +2 it has moved so far that it is really an interstitial beside a vacancy. Only the nearest neighbours are listed, so longer bonds may be left out. HSE06 often makes so wide a gap too narrow, by a few tenths of an eV or, in the widest, by over 2 eV, so levels may lie further from one edge or both than is given, and one just inside the true gap may be missed. The edges' error also passes into the formation energies of charged states, and of those with a shallow or localised carrier."]}, "run_times": {"this_property": ["Our DFT code, r²SCAN single point, 2 runs (2 atoms): 4 s (5×5×5 k-mesh) and 5 s (9×9×9 k-mesh) on 4 vCPUs (AMD EPYC).", "Our DFT code, r²SCAN single point with band energies, 2 runs (2 atoms, 5×5×5 k-mesh): 3 s (bands at 6 k-points) and 5 s (bands at 46 k-points) on 4 vCPUs (AMD EPYC).", "Our DFT code, HSE06 single point with band energies (2 atoms, 5×5×5 k-mesh, bands at 1 k-point): 9 s on 16 vCPUs (Intel Xeon).", "Our DFT code, r²SCAN single point with band energies (2 atoms, 7×7×7 k-mesh, bands at 4 k-points): 6 s on 4 vCPUs (Intel Xeon).", "Our DFT code, r²SCAN DFPT Γ-point phonons, permittivity and Born charges with their ground state (2 atoms, 5×5×5 k-mesh, further k-points of its own for the field's response): 25 s on 4 vCPUs (Intel Xeon).", "pydefect, finite-size charge corrections, 25 runs: 1 to 4 s each on 4 vCPUs (AMD EPYC), summing to 58 s.", "Our DFT code, r²SCAN+rVV10 relaxation of a supercell's atoms, to compare its spins, 2 runs (54 atoms, 1 k-point, 3 steps): 2.0 min and 4.0 min (spin-polarised) on 4 vCPUs (Intel Xeon).", "Its runs, timed or not, include those on the perfect crystal, and any on an element, but not those behind its hull of competing phases."]}}